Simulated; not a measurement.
{"material": "amorphous SiO₂/largely crystalline HfO₂ with an oxide layer of 75% Dy and 25% Nb", "family": "dipole layers between amorphous silica and largely crystalline hafnia", "design": {"dopant": "Dy", "codopant": "Nb", "share": 25}, "added_cations_1e14_per_cm2": {"Dy": 5.44, "Nb": 1.81}, "method": "Learned potentials made this structure. NEP89 quenched the two films, and PET-MAD relaxed them, and then, with every mass set to 25 u, melted the middle of the stack at 5000 K, held it at 3200 K for 4.5 ps, cooled it to 1400 K in 9 ps and then to 100 K, and relaxed it. r²SCAN in our DFT code at 500 eV (PAW, Γ point, dipole correction) then relaxed it for up to 12 steps, towards 0.12 eV/Å. Atoms tagged 0 stayed where the potentials put them, and those tagged 2 moved as one body. The undoped stacks' and crystalline oxides' values were calculated beforehand in our DFT code, with the same PAW files. A threshold shift is the vacuum step of a blank, which is the same stack with a layer of HfO₂, less this stack's. The learned potential is poor for open 4f shells, so it melted Y in place of Dy, and only the DFT relaxation tells the two apart. There Dy is trivalent, with its 4f electrons held in the core, so their levels are left out of the gap.", "check_against_measurements": "This method missed its check: for six elements, differences between mean shifts were 0.32 V off, where 0.25 was allowed and predicting no change gives 0.44. That supports a large change's direction, and not its size. The other quantities are unchecked. Measured with Dy alone, in other stacks: about −0.25 V from a 1 nm cap, of which an unknown share reached the interface (Van Elshocht et al., Journal of Vacuum Science and Technology B 27, 209, 2009). No measured shift was compared for Nb.", "limits": "There is no silicon channel, gate metal or fixed charge, and the layer was put at the interface by hand. The potentials have no explicit long-range electrostatics. PET-MAD's energies favour large dipoles more than r²SCAN's do, so it probably exaggerates differences between layers. The slab's free faces can set its gap. The melt's height is fixed by an assumed volume for each oxide, which the added thickness mostly repeats.", "note": "This is one small glass. Its step scatters from glass to glass by 0.6 to 1.2 V, depending on the layer, so only the mean of many is a prediction. A state's shares are as our DFT code divides it among the atoms, and another division would give other shares.", "caution": "Some of these results are doubtful; see the notes after them.", "zero_of_the_shifts": "The blank only adds HfO₂ to HfO₂, which should shift nothing, yet its vacuum step lies 0.26 ± 0.05 V from that of the stack with no layer, for an unknown cause. So the zero of these shifts is unsure by about that much, and those from the blank were mostly more negative than the measured ones.", "threshold_shift_of_all_cells_V": {"mean": -0.32, "standard_error": 0.066, "cells": 128, "mean_from_the_stack_with_no_layer": -0.056}, "r2SCAN": {"vacuum_step_hafnia_less_silica_eV": -0.801, "slab_gap_eV": 3.635, "highest_filled_state_shares": {"O": 0.94, "Si": 0.0, "Hf": 0.01, "Dy": 0.03, "Nb": 0.01}, "lowest_empty_state_shares": {"O": 0.33, "Si": 0.0, "Hf": 0.07, "Dy": 0.01, "Nb": 0.59}, "threshold_shift_V": 0.005, "largest_force_left_eV_per_angstrom": 0.052, "dopants": {"Dy": {"effective_coordination_number": 5.31, "oxygen_bond_angstrom": 2.256, "share_of_its_oxygens_on_Si": 0.4, "share_of_its_oxygens_on_Hf": 0.6}, "Nb": {"effective_coordination_number": 4.8, "oxygen_bond_angstrom": 1.937, "share_of_its_oxygens_on_Si": 0.17, "share_of_its_oxygens_on_Hf": 0.75}}, "Si_O_Si_bridges": 42, "oxygens_on_one_Si": 12, "O_O_bonds": 0}, "structure_from_the_learned_potentials": {"cell_angstrom": [10.5, 10.5, 29.0], "elements": "O Si O O Si O O O Si O O O Si Si O O Si O O Si Si Si O O O O O O O Si Si O O Si O Si Si O Si O O O O O O O Si O O Si O Si O Si O Si O O O Si O O O Si O O Si Si O O O O O O Hf O O Hf O Hf O Hf O O Hf O O O O O O Hf O O Hf Hf O O Hf O Hf O O O O O O Hf Hf Hf O Hf O Hf Hf O Hf O O O O Hf O O O Hf Hf O O Hf O O O Hf O O Hf O O O Hf O O O Dy O O O O O Dy O O O O Nb Nb O Dy Dy Dy Dy O O O O", "tags": "1110100111100111100000000110110111001101000010001111101001101001000010112221222212112121221121211111221121111122211211221122122112221211122212211111111111111111111111", "positions_angstrom": [[7.219, 6.953, 13.405], [0.772, 8.906, 10.719], [5.976, 6.106, 9.117], [5.727, 4.44, 7.209], [2.948, 0.575, 11.35], [9.86, 3.636, 5.81], [4.069, 10.345, 7.548], [7.878, 1.399, 13.591], [0.786, 2.294, 11.737], [6.852, 3.765, 9.515], [0.525, 8.212, 12.138], [3.89, 1.062, 5.206], [5.192, 7.603, 5.994], [6.74, 1.33, 12.454], [0.918, 5.683, 10.382], [3.156, 5.834, 9.013], [1.655, 6.456, 9.179], [2.062, 2.992, 5.558], [9.553, 6.292, 5.968], [6.739, 4.906, 8.367], [4.602, 10.347, 6.003], [10.162, 10.208, 6.436], [0.714, 2.523, 7.746], [4.682, 3.587, 5.122], [3.867, 2.398, 7.464], [10.332, 1.42, 12.689], [6.409, 10.195, 12.465], [0.279, 1.008, 5.638], [8.707, 2.017, 8.836], [8.487, 8.616, 9.299], [3.622, 2.554, 5.845], [1.517, 8.035, 9.579], [7.383, 1.646, 11.007], [9.39, 1.763, 13.981], [6.201, 0.14, 6.171], [4.479, 6.776, 8.837], [4.673, 9.762, 16.26], [1.67, 10.202, 10.956], [4.22, 1.172, 8.49], [3.543, 1.058, 9.925], [7.399, 4.626, 5.234], [4.439, 8.884, 5.296], [8.222, 4.952, 7.681], [5.248, 6.187, 5.199], [5.861, 1.438, 8.834], [1.017, 6.368, 7.675], [5.783, 4.693, 5.617], [9.318, 7.638, 8.303], [8.596, 0.451, 18.166], [0.542, 5.454, 11.961], [3.865, 10.37, 12.434], [5.078, 9.721, 13.294], [0.472, 1.891, 10.201], [8.778, 4.847, 6.134], [9.905, 0.912, 15.262], [7.301, 9.563, 6.673], [8.658, 9.953, 5.895], [1.518, 6.06, 13.132], [9.452, 3.304, 14.405], [10.303, 7.266, 7.059], [7.624, 7.894, 10.475], [10.142, 0.188, 7.99], [4.367, 7.405, 7.364], [7.194, 2.158, 9.484], [7.586, 9.566, 8.276], [0.325, 8.695, 6.405], [10.347, 1.604, 8.757], [0.586, 2.57, 6.13], [0.713, 3.836, 12.091], [6.732, 8.081, 6.271], [9.69, 9.284, 10.28], [4.466, 7.758, 10.103], [8.737, 9.45, 21.864], [5.237, 6.727, 22.063], [1.738, 8.201, 23.449], [9.914, 5.201, 16.259], [3.479, 1.805, 23.873], [10.484, 0.365, 22.343], [5.23, 4.198, 21.866], [10.484, 5.614, 22.35], [7.213, 2.97, 19.68], [5.239, 8.2, 23.453], [5.553, 5.162, 18.091], [2.557, 2.663, 19.131], [6.985, 0.363, 22.35], [6.798, 0.217, 20.139], [6.983, 1.803, 23.878], [3.534, 10.232, 20.072], [10.487, 9.496, 23.816], [1.735, 6.726, 22.061], [6.832, 5.459, 20.232], [8.791, 4.416, 19.764], [1.734, 1.477, 22.057], [1.494, 2.28, 16.25], [8.731, 2.95, 23.454], [1.572, 9.587, 19.51], [4.473, 8.153, 16.113], [6.664, 4.802, 14.996], [6.933, 1.476, 18.331], [4.922, 7.558, 18.785], [1.732, 2.949, 23.45], [6.99, 9.496, 23.826], [1.983, 5.425, 18.054], [7.437, 2.788, 16.882], [3.487, 7.057, 23.873], [4.239, 2.786, 15.686], [3.568, 5.081, 20.224], [5.313, 4.054, 19.783], [8.868, 9.698, 19.673], [3.016, 1.883, 17.377], [10.484, 1.802, 23.874], [3.485, 5.614, 22.348], [8.736, 6.727, 22.062], [5.706, 3.873, 16.471], [1.671, 4.302, 19.663], [8.734, 1.48, 22.061], [3.439, 6.748, 17.412], [4.34, 5.506, 15.9], [3.489, 9.499, 23.824], [10.488, 7.054, 23.877], [10.218, 3.418, 18.828], [1.042, 10.415, 15.999], [5.242, 9.447, 21.868], [5.235, 1.476, 22.064], [7.263, 8.321, 19.355], [8.738, 8.2, 23.451], [6.984, 5.612, 22.351], [10.5, 5.452, 20.299], [2.28, 8.077, 18.37], [3.484, 0.363, 22.347], [6.975, 4.245, 23.827], [1.741, 9.448, 21.863], [3.28, 0.075, 16.355], [5.231, 2.951, 23.452], [0.218, 8.746, 16.401], [10.49, 0.23, 20.308], [5.286, 9.345, 19.664], [8.726, 4.199, 21.869], [6.989, 7.053, 23.878], [1.732, 4.198, 21.867], [5.561, 6.622, 14.717], [10.477, 4.245, 23.824], [3.48, 4.248, 23.824], [1.734, 9.413, 14.334], [5.757, 6.883, 11.552], [5.037, 2.596, 18.236], [2.382, 1.955, 12.068], [4.907, 8.124, 13.276], [9.798, 7.459, 14.362], [5.473, 2.255, 12.788], [4.036, 3.556, 13.601], [1.5, 0.355, 18.0], [1.977, 6.894, 15.846], [6.84, 7.055, 16.548], [4.835, 5.48, 13.061], [6.842, 6.752, 18.345], [1.141, 7.644, 14.365], [5.52, 10.248, 17.65], [8.852, 8.016, 12.395], [8.748, 5.394, 14.451], [9.95, 3.068, 16.644], [0.2, 6.868, 17.568], [10.285, 8.416, 19.204], [8.568, 5.945, 18.425], [9.493, 5.832, 12.245], [5.322, 10.23, 14.827]]}, "structure_after_r2SCAN": {"cell_angstrom": [10.5, 10.5, 29.0], "elements": "O Si O O Si O O O Si O O O Si Si O O Si O O Si Si Si O O O O O O O Si Si O O Si O Si Si O Si O O O O O O O Si O O Si O Si O Si O Si O O O Si O O O Si O O Si Si O O O O O O Hf O O Hf O Hf O Hf O O Hf O O O O O O Hf O O Hf Hf O O Hf O Hf O O O O O O Hf Hf Hf O Hf O Hf Hf O Hf O O O O Hf O O O Hf Hf O O Hf O O O Hf O O Hf O O O Hf O O O Dy O O O O O Dy O O O O Nb Nb O Dy Dy Dy Dy O O O O", "tags": "1110100111100111100000000110110111001101000010001111101001101001000010112221222212112121221121211111221121111122211211221122122112221211122212211111111111111111111111", "positions_angstrom": [[7.143, 6.862, 13.276], [0.729, 8.88, 10.71], [5.968, 6.097, 9.102], [5.727, 4.44, 7.209], [2.893, 0.548, 11.308], [9.86, 3.636, 5.81], [4.069, 10.345, 7.548], [7.815, 1.014, 13.453], [0.73, 2.241, 11.723], [6.847, 3.754, 9.506], [0.455, 8.194, 12.122], [3.89, 1.062, 5.206], [5.192, 7.603, 5.994], [6.684, 1.146, 12.302], [0.908, 5.55, 10.304], [3.17, 5.817, 9.009], [1.656, 6.41, 9.173], [2.062, 2.992, 5.558], [9.553, 6.292, 5.968], [6.739, 4.906, 8.367], [4.602, 10.347, 6.003], [10.162, 10.208, 6.436], [0.714, 2.523, 7.746], [4.682, 3.587, 5.122], [3.867, 2.398, 7.464], [10.288, 1.277, 12.587], [6.276, 10.036, 12.183], [0.279, 1.008, 5.638], [8.711, 2.038, 8.785], [8.478, 8.606, 9.286], [3.622, 2.554, 5.845], [1.491, 7.969, 9.619], [7.421, 1.571, 10.932], [9.273, 1.561, 13.836], [6.201, 0.14, 6.171], [4.479, 6.776, 8.837], [4.658, 9.563, 16.026], [1.62, 10.191, 10.88], [4.22, 1.172, 8.49], [3.531, 1.065, 9.917], [7.399, 4.626, 5.234], [4.439, 8.884, 5.296], [8.222, 4.952, 7.681], [5.248, 6.187, 5.199], [5.857, 1.441, 8.808], [1.017, 6.368, 7.675], [5.783, 4.693, 5.617], [9.318, 7.638, 8.303], [8.56, 0.249, 17.857], [0.451, 5.381, 11.864], [3.763, 10.306, 12.395], [5.009, 9.566, 13.106], [0.483, 1.886, 10.175], [8.778, 4.847, 6.134], [9.845, 0.771, 15.126], [7.301, 9.563, 6.673], [8.658, 9.953, 5.895], [1.42, 5.991, 13.018], [9.232, 3.114, 14.197], [10.303, 7.266, 7.059], [7.616, 7.843, 10.416], [10.142, 0.188, 7.99], [4.367, 7.405, 7.364], [7.203, 2.147, 9.441], [7.586, 9.566, 8.276], [0.325, 8.695, 6.405], [10.347, 1.604, 8.757], [0.586, 2.57, 6.13], [0.568, 3.766, 12.086], [6.732, 8.081, 6.271], [9.666, 9.284, 10.257], [4.467, 7.783, 10.066], [8.686, 9.248, 21.548], [5.187, 6.525, 21.748], [1.688, 7.999, 23.134], [9.896, 5.013, 16.002], [3.429, 1.603, 23.557], [10.434, 0.162, 22.027], [5.18, 3.995, 21.551], [10.434, 5.411, 22.034], [7.162, 2.779, 19.406], [5.189, 7.998, 23.138], [5.469, 4.972, 17.803], [2.576, 2.483, 18.87], [6.935, 0.161, 22.035], [6.768, 0.028, 19.844], [6.933, 1.6, 23.562], [3.498, 10.043, 19.78], [10.437, 9.294, 23.501], [1.685, 6.524, 21.746], [6.77, 5.262, 19.916], [8.741, 4.209, 19.459], [1.684, 1.275, 21.742], [1.489, 2.087, 15.997], [8.681, 2.747, 23.138], [1.533, 9.368, 19.247], [4.428, 7.959, 15.892], [6.586, 4.616, 14.718], [6.913, 1.282, 18.052], [4.89, 7.362, 18.531], [1.681, 2.746, 23.135], [6.94, 9.294, 23.511], [1.922, 5.183, 17.754], [7.437, 2.636, 16.644], [3.436, 6.855, 23.557], [4.226, 2.584, 15.448], [3.517, 4.918, 19.907], [5.238, 3.844, 19.48], [8.828, 9.508, 19.369], [3.031, 1.699, 17.114], [10.433, 1.6, 23.558], [3.435, 5.411, 22.032], [8.686, 6.525, 21.747], [5.698, 3.678, 16.205], [1.614, 4.087, 19.374], [8.684, 1.278, 21.745], [3.399, 6.507, 17.184], [4.26, 5.274, 15.613], [3.439, 9.297, 23.509], [10.438, 6.852, 23.562], [10.18, 3.191, 18.569], [1.029, 10.289, 15.783], [5.192, 9.245, 21.552], [5.185, 1.274, 21.748], [7.228, 8.125, 19.063], [8.688, 7.998, 23.135], [6.934, 5.41, 22.036], [10.449, 5.266, 19.978], [2.238, 7.82, 18.164], [3.434, 0.161, 22.032], [6.924, 4.043, 23.512], [1.691, 9.246, 21.548], [3.278, -0.11, 16.11], [5.181, 2.749, 23.137], [0.26, 8.555, 16.121], [10.446, 0.033, 19.997], [5.248, 9.152, 19.38], [8.675, 3.997, 21.554], [6.939, 6.851, 23.563], [1.681, 3.996, 21.552], [5.472, 6.474, 14.514], [10.427, 4.043, 23.508], [3.43, 4.046, 23.509], [1.721, 9.321, 14.148], [5.778, 6.779, 11.435], [5.02, 2.379, 17.956], [2.336, 1.932, 12.044], [4.8, 7.98, 13.089], [9.691, 7.311, 14.25], [5.455, 2.114, 12.638], [4.012, 3.454, 13.419], [1.521, 0.157, 17.762], [1.967, 6.733, 15.638], [6.786, 6.836, 16.286], [4.803, 5.35, 12.817], [6.796, 6.547, 18.091], [1.045, 7.574, 14.252], [5.504, 10.046, 17.397], [8.773, 7.99, 12.359], [8.665, 5.255, 14.247], [9.942, 2.903, 16.385], [0.182, 6.652, 17.332], [10.229, 8.228, 18.894], [8.523, 5.739, 18.133], [9.404, 5.801, 12.07], [5.366, 10.03, 14.629]]}, "notes_on_the_results": {"known_limit": "Where our DFT code holds a lanthanide's 4f shell in the core, it uses pslibrary's PAW files with an added f projector. That projector was set by agreement with VASP, so a repeat in VASP isn't wholly independent. "}, "run_times": ["melt and quench of 2 cells with the learned potential PET-MAD, 64 runs (166 atoms): 2,020 to 5,031 s each on 4 vCPUs (AMD EPYC, Intel Xeon).", "r²SCAN relaxation in our DFT code, 128 runs (166 atoms): 117 to 952 s each on 16 vCPUs (AMD EPYC, Intel Xeon).", "HSE06 single point in our DFT code, 4 runs (166 atoms): 514 to 1,185 s each on 16 vCPUs (AMD EPYC, Intel Xeon)."]}